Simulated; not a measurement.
{"formula": "Tl3UPu2Te6", "space_group": "C2/m", "property": "electric field gradients and quadrupole couplings", "method": {"name": "r²SCAN+rVV10", "program": "dft", "known_error": "In our tests on 74 crystals, none a known magnet or with a U, 83 quadrupole couplings lay typically 10% from the measured ones, but small ones can be far off, and in four salts with nearly degenerate d orbitals Fe's Mössbauer splittings were mostly 1.6 to 3 times too large."}, "notes": ["Spin–orbit coupling is left out, which can move the gradients at and beside Tl, U, Pu and Te. In our tests it moved some heavy elements' by next to nothing, and Bi's in Bi₂Se₃ by over half.", "The gradients are those of the magnetic state, whose order, uneven filling of the orbitals or slight distortion can give a site a gradient or an asymmetry that the structure's symmetry forbids.", "The remaining notes are on the crystal's structure and ground state.", "A partly filled 5f shell has several states in r²SCAN, and a calculation can end in one that is up to 0.1 eV per atom above the lowest, with another gap and another ranking of the magnetic orders. In our tests, r²SCAN's volumes for metals with moments on uranium, plutonium or americium ran from 6% too small to 15% too large.", "The ground state's moments on uranium and plutonium are the spins alone, without the orbital moments that spin–orbit coupling brings. The real moments on uranium and plutonium, and their order, may be quite different, and in many such metals they vanish.", "r²SCAN+rVV10 can choose the wrong magnetic order, or give one to a crystal that really has none."], "caution": "The crystal's structure or ground state is in some doubt; see the notes after the results.", "structure": {"cell": {"a": 7.784, "b": 13.642, "c": 8.47, "beta": 108.14}, "sites": [["Tl", "2a", 0, 0, 0], ["Tl", "4g", 0, 0.3328, 0], ["U", "2d", 0, 0.5, 0.5], ["Pu", "4h", 0, 0.167, 0.5], ["Te", "4i", 0.2405, 0, 0.7191], ["Te", "8j", 0.24, 0.334, 0.7198]], "relaxed_in": "r²SCAN+rVV10", "starting_structure": "a calculated one from the Alexandria database"}, "values": {"sites": null}, "ground_state": {"method": "r²SCAN+rVV10", "program": "dft", "energy_above_hull_meV_per_atom": 0, "magnetic_order": "antiferromagnetic", "kind_of_order_is_decided_in_this_method": false}, "notes_on_the_results": {"notes": ["The gradients are for atoms at rest. Vzz is the tensor's principal value of largest size, in 10²¹ V/m², and η its asymmetry. A site's number counts its element's sites in the structure's order. None is given as a value, since a gradient at Te didn't settle.", "The gradient at Te1 didn't settle, since its Vzz of about +4.92 changes by 3.06 on a coarser mesh of k-points.", "The gradient at Te2 didn't settle, since its Vzz of about +4.78 changes by 2.18 on a coarser mesh of k-points.", "Vzz at other sites: Tl1 −2.34, Tl2 −2.35, U +1.69, Pu +8.44 (with η = 0.84, so of unsure sign). Vzz at U and Pu is unsure, since the f shell may be partly filled, and this calculation can't be relied on for which of its orbitals are filled.", "The remaining notes are on the crystal's structure and ground state.", "The magnetic order is undecided, since the lowest states are too close to rank with confidence.", "In r²SCAN+rVV10, a gap as narrow as this crystal's is often half the real one, or less."]}, "run_times": {"this_property": ["r²SCAN+rVV10 single point with electric field gradients (24 atoms, 240 k-points, spin-polarised): 69 min on 32 vCPUs (Intel Xeon).", "r²SCAN+rVV10 single point with electric field gradients (24 atoms, 147 k-points, spin-polarised): 16 min on 16 vCPUs (Intel Xeon).", "r²SCAN+rVV10 single point with electric field gradients, with its SCF unconverged (24 atoms, 147 k-points, spin-polarised): 32 min on 16 vCPUs (Intel Xeon).", "Together these used 50 vCPU-hours."]}}